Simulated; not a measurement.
{"formula": "TiTaMo", "space_group": "P3m1", "property": "optical response and colour of a metal", "method": {"name": "r²SCAN", "program": "dft", "known_error": "In our tests on 21 metals, its reflectance near 633 nm missed the measured one by 4 percentage points in the median, but by 19 to 28 in copper, TiN and AuAl₂, and in an earlier test by 38 in VN."}, "notes": ["The spectrum is that of independent particles, without local fields or spin–orbit coupling. The free electrons' damping isn't calculated, but taken as 0.1 eV. The transitions between bands are smeared by 0.1 eV, and their lifetimes, which would smooth peaks and dips, are left out.", "A reflectance is a flat surface's at normal incidence, and the colour is that of its mirror reflection in daylight. They and ε are means over polarisations. The film is free-standing and has that mean ε, and the sunlight is AM1.5G. The sphere is far smaller than the wavelength, and a value for a range is a mean over photon energy. The dip is the lowest clear local minimum from 390 to 750 nm, and its place is only rough.", "The lowest plasmon is taken as the first energy at which ε₁ rises through zero with an ε₂ under 2, or under 5 if that zero is sharp. The strongest peak of energy loss can lie far higher. Over 8 eV ε₁ often grazes zero, so the plasmon can be many eV wide, and another zero could have counted. Its energy hasn't been tested against measurement."], "caution": "The crystal's structure or ground state is in some doubt; see the notes after the results.", "values": {"unscreened_plasma_energy_of_free_electrons_eV": 4.89, "least_unscreened_plasma_energy_over_polarisations_eV": 4.39, "polarisation_of_plasmon_and_onset": "along c", "lowest_plasmon_eV": 10.16, "interband_onset_eV": null, "reflectance_percent": {"450 nm": 52, "550 nm": 53, "633 nm": 58, "650 nm": 59}, "permittivity_at_633_nm": {"ε1": -3.2, "ε2": 22}, "dip_in_reflectance": {"wavelength_nm": 480, "reflectance_percent": 51}, "interband_ε2": {"0.5 eV": 102, "0.75 eV": 77, "1 eV": 48, "1.25 eV": 37, "1.5 eV": 30, "2 eV": 21, "3 eV": 22, "5 eV": 17}, "plasmonic_quality_−ε1/ε2_at_633_nm": 0.14, "colour_CIELAB": {"L*": 78, "a*": 3, "b*": 1, "C*": 4}, "sunlight_absorbed_by_an_opaque_piece_percent": 37, "daylight_through_a_10_nm_film_percent": 22, "width_of_hyperbolic_range_eV": 0.0, "absorption_of_a_small_sphere_in_water_um2_per_um3": {"400 to 700 nm": 12, "700 to 1350 nm": 4.1}, "mean_interband_ε2_from_800_to_2500_nm": 56}, "structure": {"cell": {"a": 4.498, "c": 2.862}, "sites": [["Ti", "1a", 0, 0, 0], ["Ta", "1b", "1/3", "2/3", 0.4142], ["Mo", "1c", "2/3", "1/3", 0.701]], "relaxed_in": "r²SCAN", "starting_structure": "a calculated one from the Alexandria database"}, "ground_state": {"method": "r²SCAN", "program": "dft", "energy_above_hull_meV_per_atom": 40, "magnetic_order": "none"}, "notes_on_the_results": {"notes": ["The free electrons' plasma energy is 4.89 eV (4.4 across c and 5.8 along c). The plasmon is given for light polarised along c, where the crystal conducts best. That polarisation's ε₁ first rises through zero at 2.37 eV, but with an ε₂ of 18 that is too damped to count as a plasmon. The lowest zero that is sharp, or has little loss, is the plasmon at 10.16 eV.", "For light polarised along c, the ε₂ of the transitions between bands is already over 1 at 0.3 eV, the lowest energy that is looked at, so no onset is given. A clear window, in which it stays under 1 just above the plasmon, is looked for only where the plasmon lies under 5 eV.", "The absorption of a small sphere of it in water has no strong, clear peak between 0.5 and 5 eV, but rises to 30 μm² per μm³ by 5 eV. The sphere's plasmon needs ε₁ near −3.5 and a small ε₂.", "From 2.98 eV to 3.36 eV, ε₁ is negative for one polarisation and positive for another, and that is the widest of several such stretches. But to count as hyperbolic it has to be larger in size than ε₂ in both, and no such range is 0.05 eV wide. Within that stretch it comes nearest at 3.06 eV, where ε is 1.1 + 22i across c and −1.2 + 21i along c.", "The remaining notes are on the crystal's structure and ground state.", "Another structure of this formula, one from OQMD in space group C2/m, lies 34 meV per atom below the crystal."]}, "run_times": {"this_property": ["r²SCAN single point with independent-particle optics (3 atoms, 1,500 k-points, 52 bands, k·p interpolation between the k-points): 55 s on 4 vCPUs (Intel Xeon)."]}}